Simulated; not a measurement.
{"guest": "H", "face": "CoSi₂(110)", "about": "H in place of Si, from the face inwards. That bears on whether it gathers at the face of a growing film of CoSi2, or is buried in it. The face was cut from the crystal with a = 5.35 Å, with Co and Si outermost.", "method": "Plane-wave PAW DFT in VASP 6.6.1, with its usual datasets at 450 eV. rev-vdW-DF2 made the structures, from the proposals of the learned potential PET-MAD. RPBE, BEEF-vdW and r²SCAN+rVV10 are single points on those, with all lengths scaled to each one's own lattice. The face is an ideal one, in a small cell with no other defect, and energies are electronic unless they say otherwise. The slab is Co24Si48, 9.5 Å thick with its lowest 24 atoms held, in a cell of 0.81 nm² by 23 Å. Its k-mesh is 2×2 shifted for structures and 4×4 shifted for energies, which are extrapolated from a Gaussian smearing of 0.2 eV, and have a dipole correction. The slab's runs have no spin, and each state was tested for a magnet from one start in rev-vdW-DF2. Against rev-vdW-DF2's, lengths are +0.7% in RPBE, +0.2% in BEEF-vdW, -0.7% in r²SCAN+rVV10. The guest is counted from ½ H2, in the gas, and the atom that it replaces from solid Si, which needn't be in equilibrium with this compound.", "search": "One Si atom was replaced in each of 3 of its planes. At each site, PET-MAD relaxed 32 starts up to 1.5 Å off the site, and DFT the lowest one or two that stayed within 2.4 Å of it and left the other atoms on theirs. Any structure in which whole planes of the film had slid was set aside, even if lower, since these values are for the unfaulted film. The guest may be lower between the atoms, on top of the face, or where a neighbour has filled the site, none of which is sought here, and nor is any barrier.", "known_errors": ["Our check against measurements, mostly quoted ones, had only lone atoms in pure metals, with no halogen and only two on a lattice site. It added the interstitials' zero-point energies. For the deepest H's energy against the enthalpy of solution in the bulk, in 14 cases (H), rev-vdW-DF2 was off by a mean 0.11 eV (24% of their mean size), and by 21% in the changes between them, which met our mark. The first figure is 42% in RPBE, 52% in BEEF-vdW and 23% in r²SCAN+rVV10. For the face's state against the deepest, beside the enthalpy of segregation, in 15 cases (C, S, Si and H), rev-vdW-DF2 was off by a mean 0.29 eV (23% of their mean size), and by 56% in the changes between them, which missed our mark. The first figure is 25% in RPBE, 25% in BEEF-vdW and 30% in r²SCAN+rVV10. Those on a lattice site were off by 0.70 eV (50%) and 0.75 eV (79%), against measurements that we had marked beforehand as weak.", "In random samples, the differences between a case's states and tops moved by a mean 0.01 eV (1% of their mean size) and at most 0.10 eV, in 174 cases, with two more k-points each way in rev-vdW-DF2. Lone atoms' formation energies then moved by a mean 0.01 eV (1% of their mean size) and at most 0.14 eV, in 171 cases. The Bader charges' grid wasn't tested.", "Our DFT code, a second code with its own datasets, differed on the energies between states and tops by a mean 0.02 eV (1% of their mean size) and at most 0.14 eV, in 122 cases, and in r²SCAN+rVV10 by a mean 0.02 eV (1% of their mean size) and at most 0.15 eV, in 122 cases. It didn't repeat the formation energies.", "On lattice sites, a larger slab moved those differences in rev-vdW-DF2 by a mean 0.11 eV (13% of their mean size) and at most 0.53 eV, in 18 cases, and the formation energies by a mean 0.09 eV (5% of their mean size) and at most 0.59 eV, in 20 cases.", "Between the atoms, a larger slab moved those differences in rev-vdW-DF2 by a mean 0.08 eV (4% of their mean size) and at most 0.37 eV, in 9 cases, and the formation energies by a mean 0.05 eV (4% of their mean size) and at most 0.20 eV, in 9 cases.", "With three times the starts, on the same potential, 1 of 119 states and 1 of 15 tops were new or over 0.05 eV lower."], "sites": [{"site_under_the_outermost_atoms_Å": 0.0, "the_guest_lies": "at the side of the vacancy, whose own cost these energies include", "formation_energy_eV": {"rev-vdW-DF2": 1.23, "RPBE": 1.18, "BEEF-vdW": 1.18, "r²SCAN+rVV10": 1.26, "range": "0.08 eV, 7% of their mean size", "signs": "agree"}, "energy_over_that_at_3.8_Å_eV": {"rev-vdW-DF2": -0.8, "RPBE": -0.81, "BEEF-vdW": -0.82, "r²SCAN+rVV10": -0.94, "range": "0.14 eV, 17% of their mean size", "signs": "agree"}, "in_rev-vdW-DF2": {"move_off_the_site_Å": 1.03, "height_over_the_clean_face's_outermost_atoms_Å": -0.19, "nearest_neighbours_Å": {"Co": [1.61], "Si": [1.74]}, "bader_charge_e": -0.37, "largest_move_of_a_film_atom_Å": 0.18, "it_and_its_neighbours_Å": "H 0.00 0.00 -0.19; Co -0.12 -0.17 -1.78; Si -1.00 -1.42 -0.09"}}, {"site_under_the_outermost_atoms_Å": 1.9, "the_guest_lies": "in the site", "formation_energy_eV": {"rev-vdW-DF2": 1.71, "RPBE": 1.73, "BEEF-vdW": 1.74, "r²SCAN+rVV10": 1.75, "range": "0.04 eV, 2% of their mean size", "signs": "agree"}, "energy_over_that_at_3.8_Å_eV": {"rev-vdW-DF2": -0.32, "RPBE": -0.27, "BEEF-vdW": -0.26, "r²SCAN+rVV10": -0.45, "range": "0.19 eV, 58% of their mean size", "signs": "agree"}, "in_rev-vdW-DF2": {"move_off_the_site_Å": 0.41, "height_over_the_clean_face's_outermost_atoms_Å": -2.2, "nearest_neighbours_Å": {"Co": [1.7, 1.81, 1.82, 1.97]}, "bader_charge_e": -0.23, "largest_move_of_a_film_atom_Å": 1.0, "it_and_its_neighbours_Å": "H 0.00 0.00 -2.20; Co -0.59 -0.84 -0.84; Co -0.79 1.62 -2.00; Co 1.80 -0.21 -2.00; Co -0.79 -1.11 -3.61"}}, {"site_under_the_outermost_atoms_Å": 3.8, "the_guest_lies": "in the site", "formation_energy_eV": {"rev-vdW-DF2": 2.03, "RPBE": 1.99, "BEEF-vdW": 2.0, "r²SCAN+rVV10": 2.2, "range": "0.21 eV, 10% of their mean size", "signs": "agree"}, "in_rev-vdW-DF2": {"move_off_the_site_Å": 0.74, "height_over_the_clean_face's_outermost_atoms_Å": -3.99, "nearest_neighbours_Å": {"Co": [1.74, 1.82, 1.89]}, "bader_charge_e": -0.2, "largest_move_of_a_film_atom_Å": 0.65, "it_and_its_neighbours_Å": "H 0.00 0.00 -3.99; Co 0.13 -0.85 -2.48; Co 0.01 1.81 -3.80; Co -0.02 -1.06 -5.55"}}], "doubts": ["Some of these results are doubtful; see the notes after them."], "notes_on_the_results": {"doubts": ["The state at 0.0 Å isn't the lowest that was found. A structure with the guest over 2.4 Å from the site lies 0.17 eV lower, in rev-vdW-DF2 on the structures' mesh, and such structures weren't sought for themselves."]}, "run_times": ["rev-vdW-DF2 single points on a crystal at several volumes in VASP, 2 runs (2 to 3 atoms): 390 to 395 s each on 16 vCPUs (AMD EPYC).", "RPBE single points on a crystal at several volumes in VASP, 2 runs (2 to 3 atoms): 23 to 37 s each on 16 vCPUs (AMD EPYC).", "BEEF-vdW single points on a crystal at several volumes in VASP, 2 runs (2 to 3 atoms): 395 to 445 s each on 16 vCPUs (AMD EPYC).", "r²SCAN+rVV10 single points on a crystal at several volumes in VASP, 2 runs (2 to 3 atoms): 148 to 367 s each on 16 vCPUs (AMD EPYC).", "a search with the learned potential PET-MAD, 4 runs (72 atoms): 50 to 60 s each on 16 vCPUs (Intel Xeon).", "rev-vdW-DF2 relaxation of a slab in VASP, with the learned potential PET-MAD choosing the steps, 9 runs (72 atoms): 286 to 476 s each on 16 vCPUs (AMD EPYC, Intel Xeon).", "rev-vdW-DF2 single point on a slab in VASP, with Bader's charges by critic2, 6 runs (72 atoms): 381 to 740 s each on 16 vCPUs (AMD EPYC, Intel Xeon).", "RPBE, BEEF-vdW and r²SCAN+rVV10 single points on a slab in VASP, 4 runs (72 atoms): 2,186 to 3,156 s each on 16 vCPUs (AMD EPYC).", "rev-vdW-DF2 test for spin in VASP, 4 runs (72 atoms): 659 to 1,066 s each on 16 vCPUs (AMD EPYC, Intel Xeon).", "rev-vdW-DF2 relaxation of a molecule, and its single points in four functionals, in VASP (2 atoms): 132 s on 16 vCPUs (AMD EPYC)."]}